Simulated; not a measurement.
{"formula": "VRuAs", "space_group": "P-62m", "property": "magnetocrystalline anisotropy and orbital moments", "method": {"name": "r²SCAN with spin–orbit coupling, in the projected form, by second variation, summed by tetrahedra, without the spins' canting", "program": "dft", "known_error": "On 20 ferromagnetic metals in our tests, given their measured structures and orders, it had the measured easy direction for 16 and the anisotropy constant within a factor of two for 10, but another order can reverse its sign. r²SCAN has no unique form for spins that can tilt. On 60 random magnets with small cells, in the DFT code but with smearing, older PAW data and coarser k-meshes, the spin–orbit part in its multicollinear form, which we trust less, differed from the projected form's by a median of 21%, and had the other sign for 6."}, "notes": ["The anisotropy is for 0 K, and includes the dipolar energy. We haven't tested the orbital moments against measurements.", "An element's sites are numbered as they come in the structure.", "The remaining notes are on the crystal's structure and ground state.", "A non-collinear magnetic order, of which none was calculated, may be lower.", "r²SCAN can give a metal moments that are too large, or that the real one lacks, and can choose the wrong order.", "r²SCAN's large moments on V made several metals' volumes over 5% too large in our tests."], "caution": "The crystal's structure or ground state is in some doubt; see the notes after the results.", "structure": {"cell": {"a": 6.341, "c": 3.779}, "sites": [["V", "3f", 0.4114, 0, 0], ["Ru", "3g", 0.7491, 0, 0.5], ["As", "1a", 0, 0, 0], ["As", "2d", "1/3", "2/3", 0.5]], "relaxed_in": "r²SCAN", "starting_structure": "a calculated one from the Open Quantum Materials Database"}, "values": {"anisotropy_constant_MJ_per_m3": 0.27, "anisotropy_energy_meV_per_magnetic_atom": 0.075, "easy_axis": "a", "hard_axis": "c", "direction_is_clear_of_the_k_point_error": true, "orbital_moments_μB": {"spins along a": {"V": -0.002, "Ru": 0.008}, "spins along [120]": {"V": -0.002, "Ru": 0.002}}}, "ground_state": {"method": "r²SCAN", "program": "dft", "energy_above_hull_meV_per_atom": 30, "magnetic_order": "antiferromagnetic"}, "notes_on_the_results": {"notes": ["In the calculated order, spins are opposed in 2/3 of the V–V pairs at 3.32 Å and in none at 3.78 Å. The real crystal's pattern can be another.", "Spin–orbit coupling is added to the collinear state by second variation. In r²SCAN the spin moments within atomic spheres are V ±1.95 and ±1.87; Ru ±0.05 and ±0.01; As1 ±0.04 μB.", "The easiest direction is a. Spins along [120] cost 0.075 meV per magnetic atom more, and along c, the hardest, 0.104. The barrier between the first two is K = 0.274 MJ/m³, to within about 0.027 from the k-points and how they are summed. The order has less symmetry than the crystal, and this is for the domain whose spins are reversed by the shortest step along [110] and kept by that along a.", "In meV per magnetic atom, the energy along [120] less that along a is made of +0.070 from spin–orbit coupling in second variation with smearing, −0.004 from removing the smearing and +0.008 from the dipolar fields between the atoms (without a sample's shape). Half the change in each element's spin–orbit energy is V +0.008, Ru +0.050, As +0.005. That splits what two elements cause together equally between them, and would add up to the first part if second order were exact.", "Orbital moments are means over a site's atoms, projected on orthogonalised (Löwdin) atomic orbitals, in second variation, and positive where parallel to the atom's spin.", "The dipolar part is summed over the spin density of the run without spin–orbit coupling. It leaves out each atom's field on itself, taking an atom to be all the points that lie nearest to it.", "In its projected form, r²SCAN sees the spin density only along the direction that is being tested, so a tilt of the spins away from that direction has no exchange field. Symmetry lets the spins cant when they lie along some of these directions. The projected form leaves out the energy of that canting, which can exceed the whole anisotropy, and reverse its sign.", "The finest k-mesh has 1,296 points. The directions' energies are summed on it by tetrahedra, which have no smearing but converge more slowly with the k-mesh. The density, the spin and orbital moments and the elements' shares have a Gaussian smearing of 0.1 eV. The PAW data and the cutoff, of 495 eV, are the defaults of the DFT code.", "The remaining notes are on the crystal's structure and ground state.", "The crystal lies 30 meV per atom above another structure of this formula, one from OQMD in space group F-43m.", "In its magnetic order, a distortion strains the crystal by up to 0.4% and shifts atoms by up to 0.03 Å, which is averaged out in the structure that is given."]}, "run_times": {"this_property": ["r²SCAN single point (18 atoms, 162 k-points, spin-polarised): 57 s on 8 vCPUs (Intel Xeon).", "NumPy and SciPy, dipolar sum over the spin density: 9 s on 8 vCPUs (Intel Xeon).", "r²SCAN single point with force-theorem magnetic anisotropy, continued from the converged state (18 atoms, 162 k-points, 1,296-point k-mesh for the non-self-consistent bands, spin-polarised): 12 min on 8 vCPUs (Intel Xeon).", "Together these used 1.8 vCPU-hours."]}}